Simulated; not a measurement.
{"formula": "Mg2Pt3In", "space_group": "Cmmm", "property": "optical response and colour of a metal", "method": {"name": "r²SCAN", "program": "dft", "known_error": "In our tests on 21 metals, its reflectance near 633 nm missed the measured one by 4 percentage points in the median, but by 19 to 28 in copper, TiN and AuAl₂, and in an earlier test by 38 in VN."}, "notes": ["The spectrum is that of independent particles, without local fields or spin–orbit coupling. The free electrons' damping isn't calculated, but taken as 0.1 eV. The transitions between bands are smeared by 0.1 eV, and their lifetimes, which would smooth peaks and dips, are left out.", "A reflectance is a flat surface's at normal incidence, and the colour is that of its mirror reflection in daylight. They and ε are means over polarisations. The film is free-standing and has that mean ε, and the sunlight is AM1.5G. The sphere is far smaller than the wavelength, and a value for a range is a mean over photon energy.", "The lowest plasmon is taken as the first energy at which ε₁ rises through zero with an ε₂ under 2, or under 5 if that zero is sharp. The strongest peak of energy loss can lie far higher. Over 8 eV ε₁ often grazes zero, so the plasmon can be many eV wide, and another zero could have counted. Its energy hasn't been tested against measurement."], "values": {"unscreened_plasma_energy_of_free_electrons_eV": 6.56, "least_unscreened_plasma_energy_over_polarisations_eV": 5.12, "polarisation_of_plasmon_and_onset": "along c", "lowest_plasmon_eV": 15.2, "interband_onset_eV": null, "reflectance_percent": {"450 nm": 53, "550 nm": 52, "633 nm": 60, "650 nm": 62}, "permittivity_at_633_nm": {"ε1": -5.0, "ε2": 13}, "interband_ε2": {"0.5 eV": 47, "0.75 eV": 28, "1 eV": 21, "1.25 eV": 17, "1.5 eV": 15, "2 eV": 13, "3 eV": 11, "5 eV": 6.2}, "plasmonic_quality_−ε1/ε2_at_633_nm": 0.38, "colour_CIELAB": {"L*": 78, "a*": 4, "b*": 0, "C*": 4}, "sunlight_absorbed_by_an_opaque_piece_percent": 33, "daylight_through_a_10_nm_film_percent": 31, "width_of_hyperbolic_range_eV": 0.0, "absorption_of_a_small_sphere_in_water_um2_per_um3": {"400 to 700 nm": 20, "700 to 1350 nm": 4.9}, "mean_interband_ε2_from_800_to_2500_nm": 23}, "structure": {"cell": {"a": 4.18, "b": 12.57, "c": 3.693}, "sites": [["Mg", "4i", 0, 0.3312, 0], ["Pt", "2c", 0.5, 0, 0.5], ["Pt", "4j", 0, 0.169, 0.5], ["In", "2a", 0, 0, 0]], "relaxed_in": "r²SCAN", "starting_structure": "a calculated one from the Alexandria database"}, "ground_state": {"method": "r²SCAN", "program": "dft", "energy_above_hull_meV_per_atom": 7, "magnetic_order": "none"}, "notes_on_the_results": {"notes": ["The free electrons' plasma energy is 6.56 eV (5.8 along a, 5.1 along b and 8.3 along c). The plasmon is given for light polarised along c, where the crystal conducts best. That polarisation's ε₁ first rises through zero at 4.77 eV, but with an ε₂ of 5.4 that is too damped to count as a plasmon. The lowest zero that is sharp, or has little loss, is the plasmon at 15.20 eV.", "For light polarised along c, the ε₂ of the transitions between bands is already over 1 at 0.3 eV, the lowest energy that is looked at, so no onset is given. A clear window, in which it stays under 1 just above the plasmon, is looked for only where the plasmon lies under 5 eV.", "At 633 nm, by axis, ε is −1.9 + 16i along a, −2.8 + 17i along b and −10 + 6.6i along c. Depending on the polarisation, it reflects 53% along a, 54% along b and 74% along c, a contrast of 22 points by the unrounded values.", "The absorption of a small sphere of it in water has no strong, clear peak between 0.5 and 5 eV, but rises to 70 μm² per μm³ by 5 eV. The sphere's plasmon needs ε₁ near −3.5 and a small ε₂.", "From 4.78 eV to 5.07 eV, ε₁ is negative for one polarisation and positive for another. But to count as hyperbolic it has to be larger in size than ε₂ in both, and no such range is 0.05 eV wide. Within that stretch it comes nearest at 4.92 eV, where ε is −0.69 + 6.9i along a, −1.2 + 6.3i along b and 0.26 + 5.8i along c."]}, "run_times": {"this_property": ["r²SCAN single point with independent-particle optics (6 atoms, 648 k-points, 91 bands, k·p interpolation between the k-points): 71 s on 4 vCPUs (AMD EPYC)."]}}